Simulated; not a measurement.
{"material": "Imm2 Cu₂SnTe₃(010) on Fm-3m Pb(110)", "family": "joints between two conductors", "design": {"substrate": "Pb", "film": "Cu2SnTe3", "fit": 1}, "method": "One abrupt interface between two stoichiometric slabs in vacuum, at 0 K, with the film strained to the substrate. Indices are on the axes of each space group's standard setting. Each crystal was relaxed beforehand in r²SCAN+rVV10 in VASP. The learned potential PET-MAD ranked its faces and endings, and with D3 chose the arrangement, and but for magnetic metals and some other magnets set the film's thinning and inner displacements and each slab's far face, which DFT holds as they are. r²SCAN+rVV10 in our DFT code (PAW, 480 eV, dipole correction) relaxed up to 6 Å on each side of the interface, and the same atoms of each slab alone, for up to three pairs of endings. The values are those of the pair with the highest work of separation less the cost of its two cuts, which is the potential's less what the bare slabs gain in DFT.", "check_against_measurements": {"summary": "The works were compared with published values for 30 pairs. The 6 pairs of solid elements, whose values rest on estimated surface energies, were 0.27 J/m² off (root mean square), but the 24 of a metal on a carbide, nitride or boride, mostly measured as liquid drops and then raised by 28% (the median by which the solid metals' calculated surface energies exceed their liquids' measured surface tensions), were 1.3 J/m² too high on average, and their differences hardly beat predicting none (1.15 against 1.26 J/m²). The work functions of 41 faces, nearly all of elements, were 0.31 eV off, and 0.11 eV too low on average. Works between other compounds, and the distance, are unchecked. About a fifth of the library was added after this comparison: most of its magnets, ordered alloys and semimetals, every crystal of over 24 atoms, and those with Pr, Nd or a noble gas.", "properties": {"work of separation": {"bar": "missed, with an error in a change of 1.18 J/m², against a bar of 0.45 and 1.44 for predicting no change", "least_change_taken_as_resolved": "1.45 J/m²"}, "contact potential": {"bar": "missed, with an error in a change of 0.41 eV, against a bar of 0.30 and 0.82 for predicting no change", "least_change_taken_as_resolved": "0.45 eV"}}}, "warnings": ["Nothing tests how far the two crystals would react in time, or whether this interface could be grown. Other faces, endings or oxygen contents can give very different values."], "caution": "Some of these results are doubtful; see the notes after them.", "substrate": {"formula": "Pb", "space_group": "Fm-3m", "lattice_lengths_A": [4.963, 4.963, 4.963], "face": "(110)", "cells_in_the_ending": 1, "outer_planes_before_relaxing": "Pb, Pb at 1.8 Å", "bare_work_function_eV": 3.83}, "film": {"formula": "Cu2SnTe3", "space_group": "Imm2", "lattice_lengths_A": [4.349, 12.919, 6.039], "face": "(010)", "cells_in_the_ending": 1, "outer_planes_before_relaxing": "CuTe, SnTe at 2.3 Å", "on_the_relaxed_bare_face": "each element's outermost atom lies at a depth of 0.0 Å for Te, 0.7 Å for Cu and 2.4 Å for Sn", "note": "The lattice lengths are the unstrained crystal's, and the bare levels the strained film's.", "bare_work_function_eV": 4.5}, "fit": "2 cells of Cu₂SnTe₃(010) on 3 of Pb(110), with [001] along [1-1-2], in 52.2 Å² and 45 atoms; the film is strained by +0.7% and −1.2% in the plane and +0.2% along its normal", "values": {"work_of_separation_J_per_m2": 0.45, "shortest_distance_across_A": 2.78, "contact_potential_eV": 0.67}, "standard_errors": {}, "definitions": {"work_of_separation_J_per_m2": "The energy to part the interface into two relaxed slabs, with the film still strained.", "shortest_distance_across_A": "The shortest distance between an atom of the substrate and one of the film.", "contact_potential_eV": "The film's work function less the substrate's, on the bare faces that join."}, "search": ["the learned potential PET-MAD, with D3's dispersion, relaxed 32 placings, and has a work of separation of 0.53 J/m² for this one", "Cu₂SnTe₃ ends, before relaxing and in one cell of its face, in CuTe, SnTe at 2.3 Å"], "other_endings": [], "bonding": "shortest distance across 2.78 Å (Cu–Pb, the film's atom first); contacts within 1.17 times their covalent radii and 0.7 Å of both atoms' shortest: Cu–Pb 3.8 per nm² at 2.78–2.79 Å, Te–Pb 1.9 per nm² at 3.08 Å", "structure": {"cell_A": [[3.509, 4.963, 0.0], [-7.018, 4.963, 0.0], [0.0, 0.0, 38.4]], "symbols": "Pb Pb Pb Pb Pb Pb Pb Pb Pb Pb Pb Pb Pb Pb Pb Pb Pb Pb Pb Pb Pb Te Cu Sn Te Cu Te Te Cu Sn Te Cu Te Te Cu Sn Te Cu Te Te Cu Sn Te Cu Te", "substrate_atoms": 21, "positions_from_the_learned_potential_A": [[-3.51, 4.96, 7.25], [-1.76, 7.44, 8.73], [-3.5, 4.96, 10.57], [-1.75, 7.44, 12.3], [-3.44, 4.93, 14.32], [-1.81, 7.46, 15.97], [-3.48, 4.87, 17.91], [3.5, 4.96, 7.25], [1.75, 2.48, 8.73], [-7.01, 4.96, 10.57], [1.75, 2.48, 12.3], [-6.92, 5.04, 14.07], [1.87, 2.67, 15.89], [-6.75, 5.26, 17.4], [-0.0, 4.96, 7.25], [-1.76, 2.48, 8.73], [0.0, 4.96, 10.57], [-1.75, 2.48, 12.3], [0.01, 4.92, 13.96], [-1.98, 2.24, 15.91], [-0.29, 4.72, 17.28], [0.83, 1.63, 31.15], [-3.8, 6.24, 30.42], [0.07, 0.56, 28.74], [0.75, 5.25, 28.68], [-0.04, 4.14, 26.5], [0.93, 1.79, 26.38], [0.91, 5.48, 24.54], [-0.05, 0.44, 24.44], [-3.44, 6.78, 22.24], [0.74, 1.49, 22.2], [-0.07, 0.16, 20.18], [-2.65, 7.76, 19.72], [-2.68, 4.11, 31.15], [-0.29, 3.76, 30.42], [-3.43, 3.05, 28.74], [-2.76, 7.73, 28.68], [-3.55, 6.63, 26.5], [-2.58, 4.27, 26.38], [-2.59, 8.01, 24.57], [-3.56, 2.88, 24.47], [0.04, 4.28, 22.18], [-2.8, 4.01, 22.26], [-3.65, 3.0, 20.1], [0.98, 5.68, 19.88]], "relaxed_positions_A": [[-3.51, 4.96, 7.25], [-1.76, 7.44, 8.73], [-3.5, 4.96, 10.57], [-1.75, 7.44, 12.3], [-3.41, 4.89, 14.3], [-1.86, 7.48, 16.04], [-3.52, 4.82, 17.97], [3.5, 4.96, 7.25], [1.75, 2.48, 8.73], [-7.01, 4.96, 10.57], [1.75, 2.48, 12.3], [-6.92, 5.07, 14.11], [1.86, 2.75, 15.94], [-6.77, 5.33, 17.38], [-0.0, 4.96, 7.25], [-1.76, 2.48, 8.73], [0.0, 4.96, 10.57], [-1.75, 2.48, 12.3], [0.03, 4.94, 13.97], [-2.03, 2.24, 15.89], [-0.37, 4.75, 17.25], [0.82, 1.61, 31.13], [-3.82, 6.22, 30.4], [0.06, 0.55, 28.72], [0.74, 5.23, 28.67], [-0.05, 4.12, 26.48], [0.91, 1.77, 26.36], [0.91, 5.45, 24.52], [-0.06, 0.42, 24.41], [-3.43, 6.75, 22.24], [0.74, 1.43, 22.17], [-0.06, 0.11, 20.14], [-2.63, 7.7, 19.68], [-2.69, 4.09, 31.13], [-0.31, 3.74, 30.4], [-3.45, 3.03, 28.72], [-2.77, 7.71, 28.67], [-3.56, 6.61, 26.48], [-2.6, 4.25, 26.36], [-2.6, 8.0, 24.58], [-3.58, 2.83, 24.47], [0.04, 4.25, 22.14], [-2.82, 3.97, 22.28], [-3.63, 3.01, 20.08], [1.02, 5.69, 19.84]], "largest_force_eV_per_A": 0.028}, "notes_on_the_results": {"warnings": ["Cu₂SnTe₃ has few states at its Fermi level, which its faces, strain or doping can therefore move, and it's calculated without spin–orbit coupling."]}, "run_times": ["structure search with the learned potential PET-MAD and D3 (45 atoms): 75 s on 16 vCPUs (Intel Xeon).", "r²SCAN+rVV10 relaxation of a slab in our DFT code, 3 runs (21 to 45 atoms): 30 to 290 s each on 16 vCPUs (Intel Xeon).", "r²SCAN+rVV10 single point of a slab in our DFT code, 3 runs (21 to 45 atoms): 209 to 337 s each on 16 vCPUs (Intel Xeon)."]}